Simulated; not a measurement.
{"formula": "CdUF6", "space_group": "Fm-3m", "property": "band gap", "method": {"name": "HSE06, without phonons or spin–orbit coupling", "program": "dft", "known_error": "We have no test on such magnets, and in our tests on four magnetic dioxides of actinides HSE06 missed the measured gap by 0.3 eV on average."}, "notes": ["The least direct gap is taken within one spin.", "Spin–orbit coupling, which is left out, splits a partly filled f shell, and may change this gap markedly.", "The remaining notes are on the crystal's structure and ground state.", "The ground state's moments on uranium are the spins alone, without the orbital moments that spin–orbit coupling brings. The real moments on uranium, and their order, may be quite different, or they may vanish.", "An order of f orbitals can distort a crystal far more here than it really does.", "r²SCAN+U can choose the wrong magnetic order, or give one to a crystal that really has none."], "caution": "Some of these results are doubtful; see the notes after them.", "structure": {"cell": {"a": 8.816}, "sites": [["Cd", "4a", 0, 0, 0], ["U", "4b", 0.5, 0.5, 0.5], ["F", "24e", 0.252, 0, 0]], "relaxed_in": "r²SCAN+U (U = 1 eV on uranium)", "starting_structure": "a calculated one, made by putting other elements into a structure from the Materials Project or the Crystallography Open Database and relaxing it with the learned potential PET-OMat"}, "values": {"band_gap_eV": 3.52, "gap_type": "indirect, but nearly direct", "least_direct_gap_eV": 3.54, "least_direct_gap_at": "L", "band_gap_with_spin_orbit_eV": null, "sizes_of_the_largest_moments_within_atomic_spheres_μB": {"U": 1.67}}, "ground_state": {"method": "r²SCAN+U", "program": "dft", "energy_above_hull_meV_per_atom": 89, "band_gap_eV": 2.03, "band_gap_with_spin_orbit_eV": 1.86, "magnetic_order": "ferromagnetic", "kind_of_order_is_decided_in_this_method": false}, "notes_on_the_results": {"notes": ["Both edges belong to the majority spin.", "HSE06's state is the lower of two that were found with the d or f orbitals filled differently, by 114 meV per atom.", "HSE06 with spin–orbit coupling isn't set up here for magnets. The change that the coupling makes in r²SCAN+U would leave a gap of 3.35 eV, but what it does to this partly filled shell there needn't hold in HSE06.", "The remaining notes are on the crystal's structure and ground state.", "The crystal lies 89 meV per atom above another structure of this formula, one from our own calculations in space group P2_1/m.", "The magnetic order is undecided, since the lowest states are too close to rank with confidence.", "The gap depends on the order: in r²SCAN+U and on the same k-points, another state, with opposed spins and no net moment, has a gap that is 0.07 eV wider.", "An order of the f orbitals strains the crystal by up to 1.8% and shifts atoms by up to 0.02 Å, which is averaged out in the structure that is given."]}, "run_times": {"this_property": ["HSE06 single point with band energies, 2 runs (8 atoms, 50 k-points, bands at 2 k-points, spin-polarised): 51 s to 2.7 min each on 16 vCPUs (Intel Xeon).", "PBEsol+U single point, 2 runs (8 atoms, 16 k-points, spin-polarised): 6 s each on 4 vCPUs (Intel Xeon).", "PBEsol+U search for the lowest filling of the orbitals (8 atoms, 16 k-points, spin-polarised, light settings): 20 s on 4 vCPUs (Intel Xeon).", "Together these used 59 vCPU-minutes."]}}